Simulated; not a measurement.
{"material": "amorphous Si₇₂Zr₂₃P₅ oxide", "nominal_atomic_percent": {"O": 66.94, "P": 1.65, "Si": 23.8, "Zr": 7.6}, "how_its_cells_were_made": "The learned potential PET-MAD-S 1.6 cooled 6 melts of about 101 atoms (starting temperature 3800 to 4500 K) at 85 to 98 K/ps, with its pressure corrected to DFT's, to 45% of their starting temperature, and then to 300 K in a few ps. VASP, in r²SCAN+rVV10 without spin, then relaxed each glass's atoms and volume at 0 K. Springs kept the hot anions from pairing. So fast a quench leaves more disorder than a real glass has, and the composition may really crystallise or unmix.", "cell": "Number 5 of 6. One cell's values scatter about the glass's.", "atoms_in_the_cell": {"O": 68, "Si": 25, "Zr": 9}, "structure": {"method": "A learned potential's quench, last relaxed in r²SCAN+rVV10 by our DFT code.", "cubic_cell_side_angstrom": 11.444, "positions_angstrom": {"O": [[1.53, 0.12, 6.18], [3.54, 2.72, 5.2], [9.43, 3.89, 7.48], [7.6, 8.04, 2.85], [4.38, 11.4, 7.23], [9.92, 6.1, 8.93], [3.05, 9.07, 5.97], [3.84, 6.28, 4.38], [7.15, 3.87, 0.45], [8.31, 1.76, 6.49], [0.94, 9.34, 7.69], [10.55, 9.2, 1.94], [4.35, 0.81, 10.05], [4.79, 10.53, 0.63], [5.61, 4.41, 5.05], [11.08, 11.1, 4.72], [7.06, 0.3, 8.24], [8.26, 6.16, 1.38], [6.45, 7.75, 8.95], [9.2, 10.78, 7.03], [4.02, 8.78, 2.57], [7.78, 8.59, 6.78], [6.81, 11.28, 2.96], [4.08, 4.18, 2.95], [10.92, 1.85, 6.45], [1.59, 7.69, 2.42], [0.89, 5.51, 7.84], [2.66, 2.45, 1.86], [7.41, 5.9, 10.39], [2.65, 5.05, 9.77], [1.27, 7.16, 5.78], [0.52, 3.41, 0.53], [9.51, 7.81, 10.89], [9.52, 3.39, 4.86], [8.45, 5.56, 3.86], [0.06, 5.98, 1.03], [0.96, 4.54, 5.43], [5.43, 2.35, 1.71], [10.3, 8.73, 5.85], [2.01, 10.19, 1.36], [6.01, 5.92, 2.87], [1.6, 5.0, 2.77], [10.19, 4.09, 2.42], [2.46, 9.62, 9.85], [5.97, 1.89, 4.67], [0.44, 7.8, 9.76], [6.39, 8.03, 0.24], [1.9, 1.22, 11.1], [1.69, 9.83, 3.81], [4.1, 4.05, 0.24], [9.47, 0.15, 2.64], [5.56, 7.3, 6.53], [4.81, 6.32, 10.49], [10.31, 6.01, 6.31], [7.73, 3.22, 2.89], [7.73, 1.35, 1.02], [0.37, 1.09, 1.74], [2.72, 6.24, 0.67], [5.34, 2.74, 7.17], [7.01, 11.14, 5.6], [9.64, 4.54, 11.33], [0.97, 1.89, 4.27], [9.75, 8.67, 8.47], [7.82, 6.03, 7.34], [2.64, 7.42, 8.41], [7.87, 10.13, 1.04], [3.41, 5.41, 7.17], [4.69, 11.09, 4.21]], "Si": [[0.35, 0.95, 5.42], [9.57, 2.74, 6.34], [9.28, 9.16, 7.01], [10.85, 4.49, 0.98], [6.25, 7.05, 10.39], [8.09, 0.05, 1.92], [1.32, 2.03, 0.89], [7.01, 2.69, 1.53], [10.29, 7.57, 9.5], [9.35, 5.51, 7.53], [5.11, 2.94, 5.59], [6.14, 0.31, 4.39], [7.54, 6.44, 2.86], [2.43, 9.09, 2.5], [7.89, 0.25, 6.86], [2.39, 5.76, 8.36], [6.9, 7.39, 7.41], [8.14, 5.09, 0.11], [8.99, 4.05, 3.52], [4.93, 5.24, 3.86], [1.61, 8.61, 8.95], [1.52, 6.23, 1.76], [0.48, 5.81, 6.28], [3.58, 5.44, 11.02], [4.08, 3.23, 1.62]], "Zr": [[2.03, 3.57, 4.13], [5.3, 1.16, 8.42], [3.65, 7.13, 6.16], [0.75, 9.23, 5.74], [8.97, 8.43, 1.2], [11.38, 10.88, 2.67], [3.09, 11.05, 11.06], [5.74, 9.36, 1.7], [3.38, 10.97, 5.68]]}}, "density": {"method": "The volume that VASP's r²SCAN+rVV10 gave after the learned potential's quench.", "known_error": "It was 4% from the measured density (root mean square) in 45 oxide glasses and dense films.", "g_per_cm3": 2.89}, "thermal_conductivity": {"method": "Calculated by the harmonic theory of Allen and Feldman, in r²SCAN+rVV10 without spin, by our plane-wave PAW DFT code. That relaxed the cell's atoms again at its volume, to 0.003 eV/Å, and found its force constants by perturbation theory, at 500 eV and Γ. They were interpolated to 4×4×4 wavevectors, with the long-ranged forces of the Born charges. A mode's diffusivity sums its couplings to the others by the heat flux, and we gave that sum's delta function a Gaussian's standard deviation of 1.4 meV, which is four spacings of the lower half of the modes. The modes have Bose–Einstein statistics, and the structure is frozen at every temperature. Anharmonicity, the long free paths of sound waves, any electrons' heat and a film's interfaces are left out.", "known_error": "It usually reads low, and it failed its check on films. For about 55 bulk oxide glasses at room temperature, it gave a median 0.8 of the measured value, and 0.65 to 1.1 for eight in ten. About a quarter of those were measured as diffusivities, which we multiplied by our own heat capacities. For 19 oxide and nitride films the median was 0.8 too, but that range was 0.5 to 1.6, and it predicted the changes between one laboratory's films no better than assuming none. In–Zn and In–Ga–Zn oxides read 0.45 to 0.75, and no oxide of Hf or Zr could be checked. Other temperatures are nearly unchecked, and the cold values can be much lower still, as Si₃N₄'s was at 100 K.", "cautions": ["Some of these results are doubtful; see the notes after them."], "at_300_k_w_per_m_k": 0.73, "along_x_y_and_z_at_300_k_w_per_m_k": [0.873, 0.7, 0.617], "by_temperature_w_per_m_k": {"100 K": 0.391, "150 K": 0.526, "200 K": 0.616, "250 K": 0.681, "300 K": 0.73, "400 K": 0.799, "500 K": 0.844, "600 K": 0.874}, "notes_on_the_results": {"cautions": ["In this cell, some interpolated modes away from Γ are imaginary, and are left out."]}}, "dielectric_response": {"method": "Perturbation theory in r²SCAN+rVV10 by our DFT code, on a shifted 2×2×2 mesh, with the ions' part from the harmonic modes at Γ. One soft mode can dominate that part in a cell.", "known_error": "These weren't themselves checked against measurements. In 356 oxide cells both constants were a median 2% above those of a method in VASP, whose static constant erred by about 25% against measured oxides. That one was 1.6 to 1.8 times too high for five of nine films with much La or Zr, and only 0.4 to 0.6 of the four highest measured constants, those of Nb₂O₅, SrTa₂O₆, LaLuO₃ and a bismuth borate.", "electronic_dielectric_constant": 2.61, "static_dielectric_constant": 6.93, "mean_born_charges_e": {"O": -1.83, "Si": 3.37, "Zr": 4.47}}, "run_times": ["r²SCAN+rVV10 relaxation, perturbation theory with a field and Allen–Feldman sums in our DFT code (102 atoms): 484 s on 16 vCPUs (AMD EPYC)."]}